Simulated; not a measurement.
{"formula": "CeNi2P2", "space_group": "I4/mmm", "property": "optical response and colour of a metal", "method": {"name": "r²SCAN", "program": "dft", "known_error": "In our tests on 21 metals, its reflectance near 633 nm missed the measured one by 4 percentage points in the median, but by 19 to 28 in copper, TiN and AuAl₂, and in an earlier test by 38 in VN."}, "notes": ["The spectrum is that of independent particles, without local fields or spin–orbit coupling. The free electrons' damping isn't calculated, but taken as 0.1 eV. The transitions between bands are smeared by 0.1 eV, and their lifetimes, which would smooth peaks and dips, are left out.", "A reflectance is a flat surface's at normal incidence, and the colour is that of its mirror reflection in daylight. They and ε are means over polarisations. The film is free-standing and has that mean ε, and the sunlight is AM1.5G. The sphere is far smaller than the wavelength, and a value for a range is a mean over photon energy.", "These are the figures of the magnetic order that is given, and can change much with that order. The plasma energy and colour can be far off if the moments are false. Correlation, which makes the electrons of a narrow f band heavier, is left out, so the real plasma energies are probably lower. r²SCAN misplaces the f levels of Ce, so the transitions from or to them are unreliable.", "The lowest plasmon is taken as the first energy at which ε₁ rises through zero with an ε₂ under 2, or under 5 if that zero is sharp. The strongest peak of energy loss can lie far higher. Over 8 eV ε₁ often grazes zero, so the plasmon can be many eV wide, and another zero could have counted. Its energy hasn't been tested against measurement.", "The remaining notes are on the crystal's structure and ground state.", "A real form can lie above another if it is made at high pressure or temperature. DFT can also misrank two forms, as r²SCAN puts rutile above anatase, and hcp Co above bcc.", "r²SCAN leaves the 4f electron of trivalent Ce at the Fermi level, which can make an insulator a metal. A partly filled 4f shell has several states in r²SCAN, and a calculation can end in one that is up to 0.1 eV per atom above the lowest.", "r²SCAN can give a metal moments that are too large, or that the real one lacks, and can choose the wrong order."], "caution": "The crystal's structure or ground state is in some doubt; see the notes after the results.", "values": {"unscreened_plasma_energy_of_free_electrons_eV": 2.66, "least_unscreened_plasma_energy_over_polarisations_eV": 2.49, "polarisation_of_plasmon_and_onset": "along c", "lowest_plasmon_eV": 16.88, "interband_onset_eV": null, "reflectance_percent": {"450 nm": 41, "550 nm": 47, "633 nm": 55, "650 nm": 56}, "permittivity_at_633_nm": {"ε1": -3.3, "ε2": 17}, "interband_ε2": {"0.5 eV": 45, "0.75 eV": 64, "1 eV": 42, "1.25 eV": 29, "1.5 eV": 22, "2 eV": 16, "3 eV": 11, "5 eV": 10}, "plasmonic_quality_−ε1/ε2_at_633_nm": 0.19, "colour_CIELAB": {"L*": 75, "a*": 4, "b*": 8, "C*": 9}, "sunlight_absorbed_by_an_opaque_piece_percent": 46, "daylight_through_a_10_nm_film_percent": 33, "width_of_hyperbolic_range_eV": 0.0, "absorption_of_a_small_sphere_in_water_um2_per_um3": {"400 to 700 nm": 18, "700 to 1350 nm": 5.1}, "mean_interband_ε2_from_800_to_2500_nm": 41}, "structure": {"cell": {"a": 3.906, "c": 9.677}, "sites": [["Ce", "2a", 0, 0, 0], ["Ni", "4d", 0, 0.5, 0.25], ["P", "4e", 0, 0, 0.37]], "relaxed_in": "r²SCAN", "starting_structure": "a calculated one from the Materials Project"}, "ground_state": {"method": "r²SCAN", "program": "dft", "energy_above_hull_meV_per_atom": 35, "magnetic_order": "antiferromagnetic"}, "notes_on_the_results": {"notes": ["The free electrons' plasma energy is 2.66 eV (2.6 across c and 2.8 along c). The plasmon is given for light polarised along c, where the crystal conducts best. That polarisation's ε₁ first rises through zero at 0.27 eV, but with an ε₂ of 106 that is too damped to count as a plasmon. The lowest zero that is sharp, or has little loss, is the plasmon at 16.88 eV.", "Up to 8 eV, the mean ε₂ of the transitions between bands has local peaks of 67 at 0.7 eV and 11 at 6.8 eV. For light polarised along c, the ε₂ of the transitions between bands is already over 1 at 0.3 eV, the lowest energy that is looked at, so no onset is given. A clear window, in which it stays under 1 just above the plasmon, is looked for only where the plasmon lies under 5 eV.", "At 633 nm, depending on the polarisation, it reflects 52% across c and 61% along c, a contrast of 9 points.", "The absorption of a small sphere of it in water has no strong, clear peak between 0.5 and 5 eV. The sphere's plasmon needs ε₁ near −3.5 and a small ε₂.", "From 0.79 eV to 1.86 eV, ε₁ is negative for one polarisation and positive for another, and that is the widest of several such stretches. But to count as hyperbolic it has to be larger in size than ε₂ in both, and no such range is 0.05 eV wide. Within that stretch it comes nearest at 1.48 eV, where ε is 6.9 + 21i across c and −13 + 25i along c.", "The remaining notes are on the crystal's structure and ground state.", "The crystal lies 35 meV per atom above another structure of this formula, one built by analogy with a form of ThNi₂P₂, in space group Pnma."]}, "run_times": {"this_property": ["r²SCAN single point with independent-particle optics (10 atoms, 600 k-points, 90 empty bands, spin-polarised): 33 min on 16 vCPUs (Intel Xeon)."]}}